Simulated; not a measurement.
{"formula": "HfTaNi6", "space_group": "P-6m2", "property": "electric field gradients and quadrupole couplings", "method": {"name": "r²SCAN", "program": "our DFT code", "known_error": "In our tests on 74 crystals, 83 quadrupole couplings of various elements lay typically 10% from the measured ones, and within 25% four times in five, though small ones can be far off."}, "notes": ["The gradients are for atoms at rest. Vzz is the tensor's principal value of largest size. A coupling is the size of eQVzz/h, for the isotope's tabulated quadrupole moment Q (Stone, IAEA, INDC(NDS)-0833, 2021). A site's number counts its element's sites in the structure's order.", "Spin–orbit coupling is left out, which can move the gradients at and beside Hf and Ta. In our tests it moved some heavy elements' by next to nothing, and Bi's in Bi₂Se₃ by over half."], "caution": "Some of these results are doubtful; see the notes after them.", "values": {"sites": {"Hf": {"Vzz_1e21_V_per_m2": -10.1, "asymmetry": 0.0, "Vzz_axis": "along c", "isotope": "177Hf", "quadrupole_coupling_size_MHz": 824, "highest_NQR_line_MHz": 177}, "Ta": {"Vzz_1e21_V_per_m2": -12.5, "asymmetry": 0.0, "isotope": "181Ta", "quadrupole_coupling_size_MHz": 959, "highest_NQR_line_MHz": 206}, "Ni1": {"Vzz_1e21_V_per_m2": -3.02, "asymmetry": 0.94, "isotope": "61Ni", "quadrupole_coupling_size_MHz": 11.8, "highest_NQR_line_MHz": 6.73}, "Ni2": {"Vzz_1e21_V_per_m2": -4.62, "asymmetry": 0.73, "isotope": "61Ni", "quadrupole_coupling_size_MHz": 18.1, "highest_NQR_line_MHz": 9.8}}}, "structure": {"cell": {"a": 5.156, "c": 4.26}, "sites": [["Hf", "1a", 0, 0, 0], ["Ta", "1d", "1/3", "2/3", 0.5], ["Ni", "3j", 0.5047, 0.4953, 0], ["Ni", "3k", 0.8246, 0.1754, 0.5]], "relaxed_in": "r²SCAN", "starting_structure": "a calculated one, made by putting other elements into a structure from the Materials Project or the Crystallography Open Database and relaxing it with the learned potential PET-OMat"}, "ground_state": {"method": "r²SCAN", "program": "our DFT code", "energy_above_hull_meV_per_atom": 14, "magnetic_order": "none"}, "notes_on_the_results": {"notes": ["The gradient at Ni1 and Ni2 is less sure than the known error says. In our repeats of gradients over 0.3 × 10²¹ V/m² that passed our other checks, our DFT code's and VASP's sizes differed by over a quarter at 17 of 48 sites of Ni and 12 of 44 of Ir, against 4% of all others.", "At Ta, Ni1 and Ni2, a coarser mesh of k-points may change the gradient by up to a quarter, or by 0.04 × 10²¹ V/m² where it is small.", "Where the asymmetry is near 1, Vzz's sign and axis say little."]}, "run_times": {"this_property": ["Our DFT code, r²SCAN single point with electric field gradients (8 atoms, 4,864 k-points): 27 s on 16 vCPUs (AMD EPYC).", "Our DFT code, r²SCAN single point with electric field gradients (8 atoms, 2,205 k-points): 48 s on 4 vCPUs (AMD EPYC).", "Together these used 10 vCPU-minutes."]}}